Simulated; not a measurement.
{"material": "amorphous Sn₆₇Zn₃₃ oxide", "nominal_atomic_percent": {"O": 62.55, "Sn": 25.09, "Zn": 12.36}, "how_its_cells_were_made": "The learned potential PET-MAD-S 1.6 cooled 6 melts of about 100 atoms (starting temperature 3300 to 3600 K) at 72 to 230 K/ps, with its pressure corrected to DFT's, to 45% of their starting temperature, and then to 300 K in a few ps. VASP, in r²SCAN+rVV10 without spin, then relaxed each glass's atoms and volume at 0 K. Springs kept the hot anions from pairing. So fast a quench leaves more disorder than a real glass has, and the composition may really crystallise or unmix.", "cells": 6, "density": {"method": "The volume that VASP's r²SCAN+rVV10 gave after the learned potential's quench.", "known_error": "It was 4% from the measured density (root mean square) in 45 oxide glasses and dense films.", "g_per_cm3": 6.31}, "thermal_conductivity": {"method": "Calculated by the harmonic theory of Allen and Feldman, in r²SCAN+rVV10 without spin, by our plane-wave PAW DFT code. That relaxed each cell's atoms again at its volume, to 0.003 eV/Å, and found its force constants by perturbation theory, at 500 eV and Γ. They were interpolated to 4×4×4 wavevectors, with the long-ranged forces of the Born charges. A mode's diffusivity sums its couplings to the others by the heat flux, and we gave that sum's delta function a Gaussian's standard deviation of 1 to 1.1 meV, which is four spacings of the lower half of the modes. The modes have Bose–Einstein statistics, and the structure is frozen at every temperature. Anharmonicity, the long free paths of sound waves, any electrons' heat and a film's interfaces are left out.", "known_error": "It usually reads low, and it failed its check on films. For about 55 bulk oxide glasses at room temperature, it gave a median 0.8 of the measured value, and 0.65 to 1.1 for eight in ten. About a quarter of those were measured as diffusivities, which we multiplied by our own heat capacities. For 19 oxide and nitride films the median was 0.8 too, but that range was 0.5 to 1.6, and it predicted the changes between one laboratory's films no better than assuming none. In–Zn and In–Ga–Zn oxides read 0.45 to 0.75, and no oxide of Hf or Zr could be checked. Other temperatures are nearly unchecked, and the cold values can be much lower still, as Si₃N₄'s was at 100 K.", "numerical_tests": "In tests on three to fourteen oxide cells each, other k-points, a higher cutoff or HSE06 moved the value at 300 K by under 2%. Twice the atoms moved Al₂O₃'s by 2%, and SiO₂'s by −1 ± 8%. VASP's force constants, with our own sum, agreed within 3% in two cells.", "at_300_k_w_per_m_k": 0.792, "its_standard_error_over_the_cells": 0.01, "by_cell_at_300_k_w_per_m_k": {"1": 0.8, "2": 0.857, "3": 0.776, "4": 0.767, "5": 0.759, "6": 0.792}, "thermal_diffusivity_at_300_k_mm2_per_s": 0.314, "by_temperature_w_per_m_k": {"100 K": 0.439, "150 K": 0.58, "200 K": 0.677, "250 K": 0.744, "300 K": 0.792, "400 K": 0.85, "500 K": 0.882, "600 K": 0.901}}, "minimum_thermal_conductivity": {"method": "Cahill and Pohl's formula, for comparison, with the speeds of sound from Voigt's averages of VASP's r²SCAN+rVV10 elastic constants. For those a learned potential proposed how the ions follow a strain.", "known_error": "For about 75 oxides and nitrides, the value at 300 K was a median 1.0 times the measured one, and 0.7 to 1.6 for eight in ten. Such cells' Young's moduli average about a fifth under the measured ones, so the speeds are probably a tenth low.", "longitudinal_and_transverse_speeds_km_per_s": [5.2, 2.66], "at_300_k_w_per_m_k": 0.96, "at_high_temperature_w_per_m_k": 1.1}, "thermodynamics": {"method": "Our harmonic sums over the same r²SCAN+rVV10 modes of our DFT code, at constant volume.", "known_error": "They weren't checked against measurements. They leave out anharmonicity, expansion, the glass transition and the configurational entropy.", "heat_capacity_j_per_g_k": {"100 K": 0.173, "150 K": 0.255, "200 K": 0.318, "250 K": 0.365, "300 K": 0.399, "400 K": 0.443, "500 K": 0.468, "600 K": 0.483}, "vibrational_entropy_at_300_k_j_per_k_and_mole_of_atoms": 20.7, "zero_point_energy_mev_per_atom": 65.8}, "vibrations": {"method": "Our sums over the same harmonic r²SCAN+rVV10 modes and Allen–Feldman diffusivities of our DFT code, with the cells pooled. A participation ratio is 1 where all atoms share a mode's energy equally.", "known_error": "They weren't checked against measurements. In four cells of various glasses, VASP's wavenumbers agreed within about 5 cm⁻¹ (root mean square). So small a cell describes the lowest band poorly, and overstates a localised mode's participation ratio.", "columns": ["per cent of the modes", "their mean diffusivity in mm²/s", "per cent of the conductivity at 300 K", "their mean participation ratio at Γ", "per cent of the infrared intensity at Γ, by the Born charges of every cell"], "by_wavenumber_per_cm": {"0 to 50": [1.5, 0.968, 5.9, 0.19, 0.1], "50 to 100": [8.2, 0.475, 16.0, 0.27, 1.0], "100 to 150": [11.2, 0.412, 18.6, 0.32, 2.2], "150 to 200": [9.7, 0.382, 14.6, 0.37, 4.0], "200 to 250": [9.4, 0.323, 11.5, 0.4, 6.5], "250 to 300": [8.1, 0.242, 7.0, 0.39, 7.4], "300 to 350": [6.1, 0.181, 3.7, 0.31, 8.0], "350 to 400": [5.5, 0.181, 3.2, 0.23, 10.2], "400 to 450": [6.0, 0.213, 3.8, 0.25, 12.9], "450 to 500": [6.0, 0.248, 4.1, 0.25, 12.9], "500 to 550": [5.8, 0.247, 3.6, 0.25, 10.0], "550 to 600": [5.8, 0.232, 3.1, 0.23, 8.6], "600 to 650": [5.4, 0.218, 2.4, 0.22, 6.3], "650 to 700": [5.5, 0.174, 1.8, 0.18, 5.2], "700 to 750": [3.5, 0.104, 0.6, 0.1, 2.5], "750 to 800": [1.8, 0.041, 0.1, 0.05, 1.5], "800 to 850": [0.5, 0.019, 0.0, 0.02, 0.6], "850 to 900": [0.1, 0.01, 0.0, 0.01, 0.1]}}, "dielectric_response": {"method": "Perturbation theory in r²SCAN+rVV10 by our DFT code, on a shifted 2×2×2 mesh, with the ions' part from the harmonic modes at Γ. One soft mode can dominate that part in a cell, so these are medians over every cell.", "known_error": "These weren't themselves checked against measurements. In 356 oxide cells both constants were a median 2% above those of a method in VASP, whose static constant erred by about 25% against measured oxides. That one was 1.6 to 1.8 times too high for five of nine films with much La or Zr, and only 0.4 to 0.6 of the four highest measured constants, those of Nb₂O₅, SrTa₂O₆, LaLuO₃ and a bismuth borate.", "electronic_dielectric_constant": 4.28, "static_dielectric_constant": 13.7, "mean_born_charges_e": {"O": -2.05, "Sn": 4.02, "Zn": 2.22}}, "notes_on_the_results": {"remarks": ["2 of the 6 melts showed Bragg peaks at first, and ended amorphous only when cooled again, faster."]}, "run_times": ["r²SCAN+rVV10 relaxation, perturbation theory with a field and Allen–Feldman sums in our DFT code, 6 runs (99 to 101 atoms): 477 to 761 s each on 16 vCPUs (AMD EPYC)."]}